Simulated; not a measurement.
{"reaction": "Sb(NCO)3 → Sb(NCO)2 + NCO", "what": "Loss of NCO from tris(isocyanato)antimony as a radical, in the gas", "ligands": {"NCO": "isocyanato"}, "about": "Each species is calculated as one uncharged molecule in vacuum, in its lowest form found, whatever its form in a real solid, liquid or vapour. Molecules are chosen to fill series, and some have never been made.", "series": ["Loss of NCO from M(NCO)3 as a radical, in the gas", "Loss of X from SbX3 as a radical, in the gas", "Loss of NCO from Sb(NCO)Z2 as a radical, in the gas"], "method": {"program": "The DFT code, in Gaussian basis sets, with all electrons and scalar relativity (X2C).", "structures": "Shapes, conformers and spins were searched with the learned potential OrbMol-v2. The lowest few of each spin were then relaxed in PBE0-D3(BJ), which also gave the harmonic vibrations. That used x2c-TZVPPall on C and H, and the energies' basis on other atoms.", "energies": "Single points on those structures, each with a search for lower electronic states, in x2c-TZVPPall (quadruple zeta from K on) with added diffuse functions, and with no counterpoise correction. Open shells are unrestricted, and so is a singlet where that lowers it. Each species has the spin that is lowest in ωB97M-V, which is the main method. ωB97M(2) is a double hybrid.", "CCSD(T)": "On restricted Hartree–Fock orbitals, in x2c-TZVPPall, plus MP2's change on going to x2c-QZVPPall with added diffuse functions. Hf to Hg instead have cc-pwCVTZ-PP and cc-pwCVQZ-PP, with core potentials. The valence is correlated, with any shells just under it, and the rest is frozen. It isn't extrapolated to a complete basis.", "thermal_terms": "An ideal gas at 1 bar, of rigid rotors with PBE0-D3(BJ)'s unscaled harmonic vibrations. The entropy of modes under about 100 cm⁻¹ is damped by Grimme's formula. Only one conformer counts, so entropies and free energies of floppy molecules are rough. All the methods share these terms, and the spin–orbit shift.", "charges_and_bond_orders": "Intrinsic charges and spin populations come from the DFT code's own form of intrinsic atomic orbitals, and bond orders are Wiberg–Mayer indices in similar orbitals.", "spin_orbit_coupling": "Its shift is that of self-consistent two-component PBE0, in a triple-zeta basis with spin–orbit core potentials on heavy atoms. A light degenerate radical has its first-order lowering instead, and a free F, Cl or Br atom has its hydride's shift plus that lowering (an atom's from the DFT code's built-in PBE atom)."}, "check_against_measurements": "This reaction counts as unchecked, as the check had too few cases like it. On 36 measured main-group bond enthalpies (nearly all to H, halogens or alkyls, and none of them to Ga or In), ωB97M-V is off by a mean of 10 kJ/mol (3.1%), and passes the marks that were set beforehand.", "check_of_the_search": "Of 139 random reactions that were searched again, with 2.5 times the effort and other random starts, 0 of 263 species and 2 of 32 saddles came out over 4 kJ/mol lower. The largest fall in a barrier was 41 kJ/mol (13%). The reaction enthalpies moved by a mean of 0.1 kJ/mol (0.04%). That leaves out 1 whose repeat hadn't ended.", "products_less_reactants": {"enthalpy_at_298_K_kJ_per_mol": {"ωB97M-V": 326.8, "PBE0-D3(BJ)": 326.1, "r²SCAN-D4": 319.9, "ωB97M(2)": 337.7, "CCSD(T)": 330.1}, "agreement": "The 5 values agree on its sign. They span 18 kJ/mol, or 5% of ωB97M-V's.", "its_parts_kJ_per_mol": {"ωB97M-V electronic energy": 337.0, "spin–orbit shift": -2.0, "PBE0-D3(BJ) zero-point energy": -9.4, "heating to 298 K": 1.2}, "PBE0-D3(BJ)_entropy_at_298_K_J_per_mol_K": 159, "ωB97M-V_Gibbs_energy_at_1_bar_kJ_per_mol": {"298 K": 279, "500 K": 245, "700 K": 212}, "D3(BJ)_dispersion's_part_of_PBE0's_value_kJ_per_mol": 9.8}, "the_broken_bond_in_PBE0-D3(BJ)": {"ligand": "NCO", "distances_Å": {"Sb–N": 2.021}, "bond_order": 0.73, "relaxed_force_constant_N_per_m": 246, "ligand's_intrinsic_charge_e": -0.47, "ligand's_Bader_charge_e": -0.63, "electronic_energy_to_part_the_unrelaxed_fragments_kJ_per_mol": 342, "their_relaxation_afterwards_kJ_per_mol": {"the rest": -5, "the ligand": -2}}, "ceilings_on_the_rate": {"method": "A rough ceiling, as no path was searched: the equilibrium constant, times the rate at which the two products would rejoin if every collision of hard spheres 5 Å across did so, and at most kT/h. A barrier to rejoining, a change of spin or the need to line up makes the real rate lower, perhaps by powers of ten. It's the forward rate alone, in the high-pressure limit, so a small molecule at a reactor's pressure can be far slower, and a surface far faster. The rates aren't checked against measurements, and an error of 10 kJ/mol changes one 8-fold at 300 °C. The methods share their entropies, whose error can be tenfold too, and isn't in the spread.", "200 °C": {"log10_of_the_rate_per_s": {"ωB97M-V": -17.8, "PBE0-D3(BJ)": -17.7, "r²SCAN-D4": -17.0, "ωB97M(2)": -19.0, "CCSD(T)": -18.1}, "spread_across_methods_in_powers_of_ten": 2.0, "in_ωB97M-V": {"set_by": "the products' parting", "ΔH_kJ_per_mol": 326, "log10_of_the_prefactor_of_exp(−ΔH/RT)_per_s": 18.2}}, "300 °C": {"log10_of_the_rate_per_s": {"ωB97M-V": -11.5, "PBE0-D3(BJ)": -11.4, "r²SCAN-D4": -10.8, "ωB97M(2)": -12.5, "CCSD(T)": -11.8}, "spread_across_methods_in_powers_of_ten": 1.6, "in_ωB97M-V": {"set_by": "the products' parting", "ΔH_kJ_per_mol": 325, "log10_of_the_prefactor_of_exp(−ΔH/RT)_per_s": 18.1}}, "400 °C": {"log10_of_the_rate_per_s": {"ωB97M-V": -7.0, "PBE0-D3(BJ)": -7.0, "r²SCAN-D4": -6.5, "ωB97M(2)": -7.9, "CCSD(T)": -7.3}, "spread_across_methods_in_powers_of_ten": 1.4, "in_ωB97M-V": {"set_by": "the products' parting", "ΔH_kJ_per_mol": 324, "log10_of_the_prefactor_of_exp(−ΔH/RT)_per_s": 18.1}}}, "species": [{"species": "Sb(NCO)3", "name": "tris(isocyanato)antimony", "formula": "C3N3O3Sb", "spin": "singlet", "starts_relaxed": {"by the learned potential": 32, "by DFT, until clearly higher": 3}, "in_PBE0-D3(BJ)": {"bonds_to_the_centre": [{"ligand": "NCO", "count": 3, "distances_Å": {"Sb–N": 2.015}, "bond_order": 0.75, "relaxed_force_constant_N_per_m": 239, "ligand's_intrinsic_charge_e": -0.45}], "angles_degrees": {"N–Sb–N": [94, 96]}, "centre's_charge_e": {"intrinsic": 1.38, "Bader": 1.87}, "dipole_moment_D": 3.83, "highest_filled_level_eV": -8.6, "orbital_gap_eV": 6.68, "zero_point_energy_kJ_per_mol": 104.8, "entropy_at_298_K_J_per_mol_K": 458, "strongest_harmonic_infrared_bands_[cm⁻¹,km/mol]": [[438, 98], [1412, 113], [2314, 1524], [2326, 1890], [2364, 1057]], "atoms_Å": "Sb 0.000 0.000 0.000; O -3.963 -0.028 -0.512; C -2.844 0.211 -0.705; N -1.696 0.494 -0.969; O 0.537 3.249 2.428; C 0.141 2.246 1.992; N -0.313 1.201 1.596; O -1.259 -2.133 3.167; C -1.000 -1.856 2.070; N -0.745 -1.637 0.908"}}, {"species": "Sb(NCO)2", "name": "bis(isocyanato)antimony", "formula": "C2N2O2Sb", "spin": "doublet", "⟨S²⟩_in_ωB97M-V": 0.755, "starts_relaxed": {"by the learned potential": 32, "by DFT, until clearly higher": 5}, "in_PBE0-D3(BJ)": {"bonds_to_the_centre": [{"ligand": "NCO", "count": 2, "distances_Å": {"Sb–N": 2.018}, "bond_order": 0.8, "relaxed_force_constant_N_per_m": 249, "ligand's_intrinsic_charge_e": -0.46}], "angles_degrees": {"N–Sb–N": [95]}, "centre's_charge_e": {"intrinsic": 0.9, "Bader": 1.26}, "centre's_intrinsic_spin_population": 0.87, "dipole_moment_D": 3.49, "highest_filled_level_eV": -6.26, "orbital_gap_eV": 2.84, "zero_point_energy_kJ_per_mol": 68.6, "entropy_at_298_K_J_per_mol_K": 386, "strongest_harmonic_infrared_bands_[cm⁻¹,km/mol]": [[435, 81], [467, 45], [1414, 41], [2322, 1863], [2352, 1346]], "atoms_Å": "Sb 0.000 0.000 0.000; O -3.686 -1.052 1.541; C -2.605 -0.636 1.415; N -1.490 -0.186 1.349; O 1.135 1.641 3.523; C 1.157 1.286 2.417; N 1.249 0.944 1.261"}}, {"species": "NCO", "name": "the neutral radical of the isocyanato ligand", "formula": "CNO", "smiles": "[N]=C=O", "spin": "doublet", "⟨S²⟩_in_ωB97M-V": 0.764}], "run_times": ["search over shapes, conformers and spins, with the learned potential OrbMol-v2, 3 runs (3 to 10 atoms): 10 to 46 s each on 4 vCPUs (AMD EPYC, Intel Xeon).", "PBE0-D3(BJ) relaxations and vibrations, in the DFT code (10 atoms): 198 s on 8 vCPUs (AMD EPYC).", "single points in four functionals, with PBE0's charges and bond orders, in the DFT code (10 atoms): 49 s on 8 vCPUs (AMD EPYC).", "PBE0-D3(BJ) relaxations and vibrations, in the DFT code, 2 runs (3 to 7 atoms): 67 to 511 s each on 4 vCPUs (AMD EPYC, Intel Xeon).", "single points in four functionals, with PBE0's charges and bond orders, in the DFT code, 2 runs (3 to 7 atoms): 20 to 65 s each on 4 vCPUs (AMD EPYC).", "PBE0 single points without and with spin–orbit coupling, in the DFT code, 3 runs (3 to 10 atoms): 9 to 20 s each on 4 vCPUs (AMD EPYC).", "CCSD(T) in a triple-zeta basis, and MP2 in a quadruple-zeta one, in the DFT code, 2 runs (7 to 10 atoms): 180 to 190 s each on 16 vCPUs (AMD EPYC).", "CCSD(T) in a triple-zeta basis, and MP2 in a quadruple-zeta one, in the DFT code (3 atoms): 20 s on 4 vCPUs (AMD EPYC).", "PBE0-D3(BJ) single points of the two unrelaxed fragments, in the DFT code (7 atoms): 6 s on 4 vCPUs (AMD EPYC)."]}